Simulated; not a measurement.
{"formula": "Ba2BiSbO6", "space_group": "Fm-3m", "property": "large polarons", "method": {"name": "r²SCAN, by Fröhlich's model and Feynman's solution of it, from the band masses, the Born charges and the vibrations at Γ", "program": "dft", "known_error": "In our tests on six simple semiconductors and halides, the electrons' coupling lay within 20% of the value that follows from measurements in five (listed by Devreese, arXiv:cond-mat/0004497) and was half of it in CuCl (whose measured phonon we took from memory), and holes, edges of d or f bands and compounds of Pb, Bi or Po weren't tested."}, "notes": ["Spin–orbit coupling is left out. Where an edge is made of the levels of Bi or Sb, other than s levels, it can change that carrier's mass severalfold, and the other values change with the mass.", "Masses are in electron masses, at the polar phonons' energy from each band edge, and α is the Fröhlich coupling. The model leaves out short-range forces, which can trap a carrier whatever its α.", "The remaining notes are on the crystal's structure and ground state.", "A measured crystal that otherwise matches it is reported with a distortion to a lower symmetry, which the calculated one lacks.", "A real form can lie above another if it is made at high pressure or temperature. DFT can also misrank two forms, as r²SCAN puts rutile above anatase, and hcp Co above bcc.", "With spin–orbit coupling a gap in r²SCAN is usually too narrow, so it needn't be nearer the real one than the gap without."], "caution": "Some of these results are doubtful; see the notes after them.", "structure": {"cell": {"a": 8.578}, "sites": [["Ba", "8c", 0.25, 0.25, 0.25], ["Bi", "4a", 0, 0, 0], ["Sb", "4b", 0.5, 0.5, 0.5], ["O", "24e", 0.2678, 0, 0]], "relaxed_in": "r²SCAN", "starting_structure": "a calculated one from the Materials Project"}, "values": {"electron_frohlich_coupling": null, "electron_polaron_binding_meV": null, "electron_polaron_mass_m_e": null, "hole_frohlich_coupling": null, "hole_polaron_binding_meV": null, "hole_polaron_mass_m_e": null, "mean_longitudinal_polar_phonon_meV": null}, "ground_state": {"method": "r²SCAN", "program": "dft", "energy_above_hull_meV_per_atom": 7, "magnetic_order": "none"}, "notes_on_the_results": {"notes": ["A vibration at Γ is imaginary, at 104i cm⁻¹, so the crystal would distort. That vibration's kinetic energy is 100% O.", "ε∞ is 4.87. What follows is for the undistorted crystal, and leaves out any vibration that stays imaginary with the long wave's own field. By the others, 1/ε∞ − 1/ε₀, as a mean over directions, is 0.182. The longitudinal polar modes that screen most lie between 27 and 83 meV. One mean stands for them only roughly. Of all this, only ε∞ counts as a value.", "Electrons, at L: the conductivity mass is 0.33, and α uses ⟨√m⟩² = 0.34. Summed over the polar modes, α is 1.77, and with a mean phonon of 52 meV the length √(ħ/2mω) is 14.8 Å. The polaron is bound by 93.9 meV, and its mass is 0.47. None of these numbers for the electrons counts as a value, since the crystal would distort.", "Holes, at X: the conductivity mass is 0.65, and α uses ⟨√m⟩² = 0.97. Summed over the polar modes, α is 3.01, and with a mean phonon of 52 meV the length √(ħ/2mω) is 8.7 Å. The polaron is bound by 163 meV, and its mass is 1.9. With the band's anisotropy, the coupling is taken to add to the polaron's mass as α = 4.35 would in a round band. By direction and band, the masses run from about 0.26 to 3.6 or more, so one mass stands for them only roughly. None of these numbers for the holes counts as a value, since the crystal would distort.", "The remaining notes are on the crystal's structure and ground state.", "The crystal lies 7 meV per atom above another structure of this formula, a measured one (COD 2100574) in space group R-3.", "Without spin–orbit coupling, a wide gap in r²SCAN of an oxide of Bi is typically within about 10% of the measured edge of absorption."]}, "run_times": {"this_property": ["r²SCAN DFPT Γ-point phonons, permittivity and Born charges with their ground state (10 atoms, 4×4×4 k-mesh, further k-points of its own for the field's response): 51 s on 4 vCPUs (AMD EPYC).", "r²SCAN single point with band energies, 2 runs (10 atoms, 4×4×4 k-mesh): 10 s (bands at 35 k-points) and 11 s (bands at 56 k-points) on 4 vCPUs (AMD EPYC).", "Together these used 4.8 vCPU-minutes."]}}